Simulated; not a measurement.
{"formula": "KLiBeH4", "space_group": "P2_1/m", "property": "relaxed structure and formation energy", "method": {"name": "r²SCAN", "program": "dft", "known_error": "On compounds other than oxides and halides in our tests, it missed measured formation enthalpies by 0.06 eV per atom and volumes by 1.6% on average. Its competing phases and elements may have used any of our builds. Put on one zero, their energies agreed within 0.13 meV per atom in nine of ten, but about one magnetic run in fifty ended in another state."}, "notes": ["A learned potential took the relaxation's first steps, and DFT finished it. No distortion of lower symmetry was looked for, except any that an order of spins or orbitals brings, so the crystal may be unstable against one.", "The hull is built from a list of measured and predicted phases of these elements, in the same method. Most of those were relaxed by a learned potential and then loosely by DFT, which in a few left the potential's cell as it was.", "The formation energy leaves out zero-point energy, which matters with so much hydrogen.", "A label such as H1 counts that element's sites, in the structure's order.", "The formation energy is relative to bcc K, bcc Li, hcp Be and H₂ molecules.", "Our list of phases has no other structure of this formula, so none was compared.", "The gap in r²SCAN is typically 20 to 30% too narrow, by our tests."], "values": {"formation_energy_eV_per_atom": -0.358, "energy_above_hull_meV_per_atom": 10, "cohesive_energy_eV_per_atom": 2.58, "band_gap_eV": 5.58, "gap_is_direct": false, "least_direct_gap_eV": 5.59, "density_g_per_cm3": 1.25, "volume_Å3_per_atom": 11.19, "magnetic_order": "none", "dimensions_of_bonding": 3, "is_polar": false, "nearest_neighbours_Å": {"Be–H": 1.41, "Li–H": 1.86, "K–H": 2.52}, "neighbours": {"K": "11 H at 2.52 to 3.03 Å", "Li": "5 H (1 at 1.86, 2 at 2.09 and 2 at 2.13 Å) [distorted LiH₅ square pyramid]", "Be": "4 H (1 at 1.41, 1 at 1.43 and 2 at 1.46 Å) [BeH₄ tetrahedron, angles 106 to 113°]", "H1": "1 Be at 1.41 Å, 1 Li at 1.86 Å and 1 K at 2.52 Å", "H2": "1 Be at 1.43 Å and 4 K (2 at 2.67, 1 at 2.84 and 1 at 2.95 Å)", "H3": "1 Be at 1.46 Å, 2 Li at 2.09 and 2.13 Å and 3 K (1 at 2.86, 1 at 2.97 and 1 at 3.03 Å)"}, "shortest_distances_of_other_pairs_Å": {"Li–Be": 2.42, "K–Be": 3.08, "Li–Li": 3.09, "K–Li": 3.33, "K–K": 3.51}, "lowest_mixture_of_other_formulas": [{"formula": "K2BeH4", "space_group": "Pnma", "share_of_atoms": 0.5, "formation_energy_eV_per_atom": -0.379, "structure_is_by_analogy": true}, {"formula": "Li2BeH4", "space_group": "P2_1/c", "share_of_atoms": 0.5, "formation_energy_eV_per_atom": -0.357, "structure_is_from": "the Materials Project"}], "energy_above_that_mixture_meV_per_atom": 10}, "structure": {"cell": {"a": 4.533, "b": 5.207, "c": 6.83, "beta": 103.61}, "sites": [["K", "2e", 0.241, 0.25, 0.1129], ["Li", "2e", 0.8235, 0.25, 0.5148], ["Be", "2e", 0.3551, 0.25, 0.6865], ["H", "2e", 0.4069, 0.25, 0.4914], ["H", "2e", 0.6291, 0.25, 0.8416], ["H", "4f", 0.1694, 0.0271, 0.7047]], "relaxed_in": "r²SCAN", "before_relaxation": {"source": "a calculated one from the Alexandria database", "space_group": "P2_1/m", "cell": {"a": 4.543, "b": 5.171, "c": 6.846, "beta": 102.71}, "sites": [["K", "2e", 0.2462, 0.25, 0.1141], ["Li", "2e", 0.8207, 0.25, 0.5153], ["Be", "2e", 0.3495, 0.25, 0.684], ["H", "2e", 0.3993, 0.25, 0.4877], ["H", "2e", 0.6247, 0.25, 0.8342], ["H", "4f", 0.1665, 0.0247, 0.7048]]}}, "notes_on_the_results": {"notes": ["Through its 5 H, Li shares edges with 2 Li and 1 Be, and corners with 3 Be. Through its 4 H, Be shares an edge with 1 Li, and corners with 3 Li. That count leaves out K.", "No moments survive from a start with parallel spins.", "The band gap is indirect, from a point near k = (0.25, 0.16, 0) to a point near k = (0.16, 0.14, 0.02). At their nearest, the two edges' k-points lie 0.12 Å⁻¹ apart. The least direct gap lies at a point near k = (0.2, 0.17, 0). Here k is in the reciprocal axes of the conventional cell."]}, "run_times": {"relaxation_and_ground_state": ["The learned potential PET-MAD, first guess at the structure, which DFT may not use (14 atoms): 11 s on 4 vCPUs (AMD EPYC).", "r²SCAN single point, 2 runs (14 atoms): 8 s (60 k-points, spin-polarised) and 17 s (240 k-points) on 4 vCPUs (Intel Xeon).", "r²SCAN relaxation (14 atoms, 60 k-points, 7 steps): 15 s on 4 vCPUs (Intel Xeon).", "r²SCAN single point with band energies (14 atoms, 60 k-points, bands at 136 k-points): 9 s on 16 vCPUs (Intel Xeon).", "r²SCAN single point with band energies, 2 runs (14 atoms, 60 k-points): 12 s (bands at 60 k-points) and 14 s (bands at 74 k-points) on 4 vCPUs (Intel Xeon).", "Together these used 7.5 vCPU-minutes."]}}